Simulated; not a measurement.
{"formula": "Sc6BiSb3As2", "space_group": "C2/m", "property": "electric field gradients and quadrupole couplings", "method": {"name": "r²SCAN", "program": "dft", "known_error": "In our tests on 74 crystals, 83 quadrupole couplings of various elements lay typically 10% from the measured ones, and within 25% four times in five, though small ones can be far off."}, "notes": ["The gradients are for atoms at rest. Vzz is the tensor's principal value of largest size. A coupling is the size of eQVzz/h, for the isotope's tabulated quadrupole moment Q (Stone, IAEA, INDC(NDS)-0833, 2021, and for Bi arXiv:2503.19488). A site's number counts its element's sites in the structure's order. The gradients are calculated with harder PAW data than usual, which can change the gradients at elements other than Bi by about a tenth.", "Spin–orbit coupling is left out, which can move the gradients at and beside Bi and Sb. In our tests it moved some heavy elements' by next to nothing, and Bi's in Bi₂Se₃ by over half."], "caution": "Some of these results are doubtful; see the notes after them.", "values": {"sites": {"Sc1": {"Vzz_1e21_V_per_m2": -0.25, "asymmetry": 0.28, "isotope": "45Sc", "quadrupole_coupling_size_MHz": 1.34, "highest_NQR_line_MHz": 0.285}, "Sc2": {"Vzz_1e21_V_per_m2": -0.47, "asymmetry": 0.06, "isotope": "45Sc", "quadrupole_coupling_size_MHz": 2.52, "highest_NQR_line_MHz": 0.539}, "Sc3": {"Vzz_1e21_V_per_m2": 0.42, "asymmetry": 0.04, "isotope": "45Sc", "quadrupole_coupling_size_MHz": 2.25, "highest_NQR_line_MHz": 0.482}, "Bi": {"Vzz_1e21_V_per_m2": 5.79, "asymmetry": 0.51, "Vzz_axis": "at 76° to its shortest bond (to Sc)", "isotope": "209Bi", "quadrupole_coupling_size_MHz": 59.0, "highest_NQR_line_MHz": 9.63}, "Sb1": {"Vzz_1e21_V_per_m2": 4.8, "asymmetry": 0.05, "isotope": "121Sb", "quadrupole_coupling_size_MHz": 63.0, "highest_NQR_line_MHz": 18.9}, "Sb2": {"Vzz_1e21_V_per_m2": -2.72, "asymmetry": 0.67, "isotope": "121Sb", "quadrupole_coupling_size_MHz": 35.6, "highest_NQR_line_MHz": 9.96}, "As": {"Vzz_1e21_V_per_m2": -1.16, "asymmetry": 0.35, "isotope": "75As", "quadrupole_coupling_size_MHz": 8.7, "highest_NQR_line_MHz": 4.43}}}, "structure": {"cell": {"a": 17.773, "b": 4.061, "c": 8.202, "beta": 103.38}, "sites": [["Sc", "4i", 0.1723, 0, 0.5732], ["Sc", "4i", 0.1717, 0, 0.1012], ["Sc", "4i", 0.4918, 0, 0.7405], ["Bi", "2a", 0, 0, 0], ["Sb", "2c", 0, 0, 0.5], ["Sb", "4i", 0.3371, 0, 0.1682], ["As", "4i", 0.3313, 0, 0.6638]], "relaxed_in": "r²SCAN", "starting_structure": "a calculated one from the Alexandria database"}, "ground_state": {"method": "r²SCAN", "program": "dft", "energy_above_hull_meV_per_atom": 32, "magnetic_order": "none"}, "notes_on_the_results": {"notes": ["At Bi, a coarser mesh of k-points changes the gradient by 8%.", "By Löwdin's projections, Bi's p orbital along the axis of Vzz holds 1.32 electrons, and the two across it 1.34 each on average. These counts move charge from anions to cations, so they compare only between sites with like neighbours, and to about 0.03 electron. In our tests an imbalance of under 0.2 electron followed the gradient poorly.", "At Sc1, Sc2, Sc3, Sb1, Sb2 and As, a coarser mesh of k-points may change the gradient by up to a quarter, or by 0.04 × 10²¹ V/m² where it is small."]}, "run_times": {"this_property": ["r²SCAN single point with electric field gradients, 2 runs (12 atoms, 800 eV cutoff): 31 s (288 k-points) and 72 s (756 k-points) on 16 vCPUs (AMD EPYC).", "r²SCAN single point (12 atoms, 288 k-points): 19 s on 16 vCPUs (AMD EPYC).", "Together these used 33 vCPU-minutes."]}}